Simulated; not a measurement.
{"defect": "a dangling bond on N, backed by three Ga", "passivant": "F", "place": "1.2 Å into the GaN from interface 2, the N face, (000-1), of GaN under Al₂O₃", "stack": "Al₂O₃ on GaN(0001)", "series": ["one dangling bond's passivants (at H166, a dangling bond on N, backed by three Ga) in a stack of Al₂O₃ on GaN(0001), by the passivant", "F on the dangling bonds in a stack of Al₂O₃ on GaN(0001)", "F, at the dangling bond that H166 leaves in a stack of Al₂O₃ on Al₀.₂₅Ga₀.₇₅N(0001), and in stacks of the same bonding, by the channel's share of Al"], "model": "The clean cell has 285 atoms and is 11.5 × 11.5 Å in the plane. It repeats 13 Å of GaN and 11 Å of amorphous Al₂O₃, with no vacuum. The cell is a periodic stack of 13 Å of GaN(0001), at its own r²SCAN lattice in the plane, and 11 Å of amorphous Al₂O₃, of about 3.2 g/cm³. The channel's two faces have 14 Ga–O, 12 N–Al, 3 N–H and 1 Ga–H bonds. The film has just enough oxygen to close every shell. The learned potentials NEP89 and PET-MAD melted the film and cooled it over about 110 ps, with restraints that kept the faces' chosen bonds, the layers and a small dipole, and hindered its crystallising. It was chosen from several such quenches for a clean gap and a weak field in the channel, in r²SCAN. r²SCAN made and undid 24 defects in it, to let it settle, and relaxed its atoms and its period. A real interface has many local structures, and this is only one model. The disorder of so small a cell leaves a built-in field of about 0.9 V/nm in the film, in HSE06, which shifts its levels with depth. The Al₂O₃ has partly ordered, following the crystal, with its O in five planes, so it is no true glass, though its band edges are taken as the glass's.", "method": "Plane-wave PAW DFT in our DFT code, with waves that fade out about a cutoff of 510 eV and end at 561, the one k-point (¼, ¼, ¼) and 0.01 eV of Gaussian smearing. The meta-GGA r²SCAN and the screened hybrid HSE06 each relaxed all the atoms, at a fixed lattice. The learned potential PET-MAD, which knows no charge, relaxed 11 starts of the bare defect and 40 with the passivant, and proposed their forms. Rough neutral single points, and then the relaxed states' orbitals, suggested which charges could be stable with the Fermi level between about -1.5 and 4.0 eV on HSE06's scale below. No charge past ±4 was tried, nor past ±2 in a cell that differs from the clean one only by an O atom or an added H. r²SCAN relaxed the likeliest forms, and any that were built by rule, with the charge +3, +2, +1, 0 or −1 when bare and +4, +3, +2, +1, 0, −1 or −2 with the passivant. In each charge that the passivated one held, it also relaxed any new form among the lowest two that another learned potential found from those forms and 32 or more distortions. For the passivated defect that search had two rounds, whose starts and forms are counted together, repeats included. The second had more and other distortions, and handed up to twice as many forms to r²SCAN. HSE06 relaxed the lowest of them, and further starts. Each charge's lowest state was then solved again with a free spin and a search for lower electronic states. A charge counts only if it stays at the defect, and its periodic images are removed by this study's own solution of Komsa and Pasquarello's model for layered dielectrics. The single points are only of the charges that HSE06 holds. So small a cell can't show a shallow level. A layer's band edges are calculated apart, in the same functional on a k-mesh, and lined up by the potential at its inner atoms. They are the bulk material's, and lack a thin layer's confinement, though a monolayer's are those of the lone sheet. A crystal's have r²SCAN's shift from spin–orbit coupling, which nothing else has, and a glass's lie in the tails of its bands. No energy has vibrations or temperature.", "known_errors": "Against 10 measured activation energies of H₂'s reaction with dangling bonds and of the H's loss, with zero-point terms, HSE06 was 0.35 eV off on average (16% of their size). That missed our marks, but beat predicting no change between like cases. The others' mean misses were: HISS 0.36 eV (17%), r²SCAN 0.39 eV (18%). At the Si and Ge of a channel, its barriers counted from H₂ in the gas were on average 0.33 eV too low (21%), and its energies to free an H atom 0.48 eV too high (18%). Some of the measured barriers count from H₂ dissolved in the oxide, which could move that first error by 0.1 eV (6%) either way. Those are all in Si, SiGe, SiC or SiO₂, and no other material's, passivant's or step's energy was checked. r²SCAN's anharmonic X–H stretches were on average 2.6% from 12 measured ones, some of them on free surfaces. That failed our check, as it did no better between like cases than predicting no change. Against 10 measured levels of dangling bonds at Si and SiC under SiO₂, HSE06 was 0.58 eV off on average (28% of the gap). That failed our check, as it did no better between like cases than predicting no change. On Si its +1/0 levels were on average 0.31 eV too low (28%), and its 0/−1 levels 0.13 eV too high (12%). On SiC those of a C adatom over a second-layer C, which may not be the measured centre, were 2.01 eV too high (62%). On the hollow site, which was tried afterwards, its +1/0 level was 0.43 eV too low (13%), and its 0/−1 level 0.92 eV too high (28%). Against 46 measured levels of main-group defects in bulk crystals, placed in the middle of such stacks' channels, HSE06 gave a value for 43, and was 0.13 eV off on average (7% of the gap). That missed our marks, but beat predicting no change between like cases. Against 24 measured levels of transition metals placed likewise, HSE06 was 0.18 eV off on average (13% of the gap). That passed our check. Against 9 measured levels in insulators, which are less surely assigned, HSE06 gave a value for 7, and was 0.54 eV off on average (8% of the insulator's calculated gap), mostly too low. That missed our marks, but beat predicting no change between like cases. Against 36 measured valence offsets at insulators, HSE06 was 0.73 eV off on average (36% of their size), mostly too low. That missed our marks, but beat predicting no change between like cases. HSE06's isotropic hyperfine couplings were a median of 22% from 9 measured ones. That missed our marks, but beat predicting no change between like cases. This stack's HSE06 barrier for holes from GaN into amorphous Al₂O₃, at its (0001) face, is 0.65 eV (60%) under the median of 5 laboratories' measurements, which span 1.4 eV. This stack's HSE06 barrier for holes from GaN into amorphous Al₂O₃, at its (000-1) face, is 0.56 eV (28%) under one laboratory's measurement. This stack's HSE06 barrier for electrons from GaN into amorphous Al₂O₃, at its (0001) face, is 0.40 eV (18%) under one laboratory's measurement. A 4×4 k-mesh moved r²SCAN's formation energies of seven defects by up to 0.03 eV (about 1%) in a stack on Si that is 12 Å wide, and a Si vacancy's by 0.18 eV (about 5%) in one of 11 Å. The search for forms had one round unless the method says two, and it can miss a lower one, above all in a glass. After one round, a harder search put some charge over 0.1 eV lower in r²SCAN in 18 of 70 random defects, by 0.55 eV on average (19% of those formation energies) and up to 1.3. After two, a third round did so in 8 of 50 others, by 0.47 eV on average (23% of those formation energies) and up to 1.0. A state with fewer than two unpaired electrons had our DFT code's light search for lower electronic states, and its standard one lowered none of 180 such states. In 139 defects, VASP's r²SCAN levels on the same structures differed by 0.02 eV on average (0.8% of the first layer's HSE06 gap). In 73 cases drawn at random, a wider search from another seed found a passivated form over 0.1 eV lower in r²SCAN for 21, by up to 3.44 eV (74% of its binding energy). In 69 cases, VASP's r²SCAN binding energy on the same structures differed by 0.03 eV on average (0.5%).", "notes": ["The stack was built round an H atom at this site, so a larger passivant may have less room than one that was there as the insulator grew.", "In each charge the search preferred forms in which the passivant stays as a cap on that atom. One with other bonds can be lower.", "In HSE06's charge −1 the passivant has left the defect's own atoms, and bonds to Al188 and Al223.", "In HSE06's charge −2 the passivant has left the defect's own atoms, and bonds to Al188 and Al223.", "The lone interstitial: In HSE06's charge +1 it brings the new bonds N14–Ga59, Ga59–F286 and N74–F286. In HSE06's charge −1 it brings the new bonds Ga49–F286, Ga58–F286 and Ga59–F286.", "Where a charge has rebonded, that goes into its binding and reaction energies too.", "With the passivant: In HSE06's charge −1 and −2 every held start rebonded, so that the defect left the site at which it was made, or spread into the glass. A level to a charge that stayed includes that rearrangement, which needn't be undone when the carrier returns.", "With the passivant: In charge −1 it lies 0.1 Å into the GaN from interface 2, the N face, (000-1), of GaN under Al₂O₃.", "With the passivant: In charge −2 it lies 0.1 Å into the amorphous Al₂O₃ from interface 2, the N face, (000-1), of GaN under Al₂O₃."], "conventions": "Edges, levels and orbitals count from each functional's own valence edge of GaN, where that layer comes nearest to the bare defect, though a lone interstitial inside that layer counts from the edge at its own place. A built-in field makes that edge vary with depth, which moves any energy that changes the charge. A binding energy is what it takes to remove the passivant, and a reaction energy is negative where passivation gives energy off. An energy at an edge or at mid-gap has the Fermi level there in GaN, and each defect in its lowest held charge. Atoms keep their numbers in the clean stack, added ones follow those, and z runs across the layers. Each near atom is at its periodic image nearest the defect, so a bond may cross the cell's edge. An IAO charge is an atom's charge in our DFT code's intrinsic atomic orbitals.", "band_edges_eV": {"HSE06": {"GaN": {"valence": 0.0, "conduction": 3.21}, "amorphous Al₂O₃": {"valence": -1.45, "conduction": 3.99}}, "HISS": {"GaN": {"valence": 0.0, "conduction": 4.06}, "amorphous Al₂O₃": {"valence": -1.72, "conduction": 4.79}}, "TASK": {"GaN": {"valence": 0.0, "conduction": 3.11}, "amorphous Al₂O₃": {"valence": -1.28, "conduction": 4.83}}, "r²SCAN": {"GaN": {"valence": 0.0, "conduction": 2.36}, "amorphous Al₂O₃": {"valence": -1.18, "conduction": 3.19}}, "G₀W₀ from HSE06, in the bulk crystal, on HSE06's scale, with no like correction to the defect's levels": {"known_error": "G₀W₀'s edges aren't shown to be better than the hybrids'. It has no vertex terms or vibrations, its gap of Si is 1.41 eV, or 26% over the 1.12 measured at room temperature, and a start from r²SCAN made seven crystals' gaps 6 to 15% narrower.", "GaN": {"valence": -0.8, "conduction": 3.11}}}, "binding_energy_eV": {"against a free F atom": {"with both in charge 0": {"HSE06": 2.64, "HISS": 2.58, "r²SCAN": 2.76}, "with both in charge −1": {"HSE06": 3.01, "HISS": 3.23, "r²SCAN": 3.37}, "at the valence edge": {"HSE06": 2.64, "HISS": 2.58, "r²SCAN": 2.76}, "at mid-gap": {"HSE06": 3.01, "HISS": 3.23, "r²SCAN": 3.4}, "at the conduction edge": {"HSE06": 4.54, "HISS": 5.14, "r²SCAN": 4.58}}, "against interstitial F, as found at one place 5.1 Å into the GaN": {"at the valence edge, where HSE06 gives that the charge +1": {"HSE06": 2.36, "r²SCAN": 2.8}, "at mid-gap, where HSE06 gives that the charge −1": {"HSE06": 2.73, "r²SCAN": 2.61}, "at the conduction edge, where HSE06 gives that the charge −1": {"HSE06": 2.65, "r²SCAN": 2.61}}}, "reaction_energy_at_mid-gap_eV": {"exchanging atoms with F₂ molecules": {"HSE06": -2.24, "HISS": -2.58, "r²SCAN": -2.54}, "from HF, giving off 1/2 H₂": {"HSE06": 0.67, "HISS": 0.46, "r²SCAN": 0.27}}, "effect on the gap of GaN": {"bare, it has a deep level in the gap; with the passivant, it has a deep level in the gap, with a charge that has rebonded": ["HSE06", "HISS", "TASK", "r²SCAN"]}, "lowest_held_charges_as_the_Fermi_level_rises_through_that_gap": {"bare": {"HSE06": ["0", "−1"], "HISS": ["0", "−1"], "TASK": ["0", "−1"], "r²SCAN": ["0", "−1"]}, "passivated": {"HSE06": ["0", "−1", "−2"], "HISS": ["0", "−1", "−2"], "TASK": ["0", "−1", "−2"], "r²SCAN": ["0", "−1", "−2"]}}, "charge_transition_levels_eV": {"bare": {"0/−1": {"HSE06": 1.28, "HISS": 1.72, "TASK": 0.7, "r²SCAN": 0.75}}, "passivated": {"0/−1": {"HSE06": 0.91, "HISS": 1.07, "TASK": 0.11, "r²SCAN": 0.14}, "−1/−2": {"HSE06": 1.68, "HISS": 2.15, "TASK": 1.13, "r²SCAN": 1.15}}}, "agreement_of_the_functionals": {"spread_of_the_binding_energy_at_mid-gap": "0.39 eV, or 13% of HSE06's binding energy", "all_give_the_reaction_with_the_elements_one_sign": true}, "bare_at_mid-gap_in_HSE06": [{"charge": "−1", "net_spin_moment_mu_B": 0, "atoms": [{"atom": "N1", "bonds_angstrom": {"Ga17": 1.864, "Ga16": 1.866, "Ga28": 1.871}, "bond_angles_degrees": [111.5, 113.4, 113.9], "iao_charge": -0.92, "iao_charge_in_the_clean_stack": -0.82}], "largest_move_of_a_host_atom_angstrom": {"within 5 Å": 0.09, "beyond": 0.06}, "localised_orbitals": [{"eV": 0.74, "spin": "both", "filling": 1.0, "share_on_the_near_atoms": 0.91, "largest_shares": {"N1": 0.63}}], "included_correction_for_periodic_images_eV": 0.11}], "passivated_in_HSE06": [{"charge": "0", "net_spin_moment_mu_B": 0, "atoms": [{"atom": "F286", "bonds_angstrom": {"N1": 1.443}, "iao_charge": -0.21}, {"atom": "N1", "bonds_angstrom": {"F286": 1.443, "Ga17": 1.974, "Ga16": 1.981, "Ga28": 1.99}, "bond_angles_degrees": [101.8, 104.6, 104.9, 113.1, 115.2, 115.3], "iao_charge": -0.4, "iao_charge_in_the_clean_stack": -0.82}], "new_bonds_angstrom": {"N1–F286": 1.44}, "largest_move_of_a_host_atom_angstrom": {"within 5 Å": 0.12, "beyond": 0.03}, "localised_orbitals": [{"eV": 5.03, "spin": "both", "filling": 0.0, "share_on_the_near_atoms": 0.43, "largest_shares": {"N1": 0.13, "F286": 0.1, "N32": 0.02, "N43": 0.02}}], "included_correction_for_periodic_images_eV": 0.0}, {"charge": "−1", "net_spin_moment_mu_B": 1, "atoms": [{"atom": "F286", "bonds_angstrom": {"Al223": 1.871, "Al188": 1.948}, "bond_angles_degrees": [105.3], "iao_charge": -0.52}, {"atom": "N1", "bonds_angstrom": {"Ga17": 1.93, "Ga16": 1.931, "Ga28": 1.936}, "bond_angles_degrees": [115.9, 116.9, 119.2], "iao_charge": -0.57, "iao_charge_in_the_clean_stack": -0.82}, {"atom": "Al173", "bonds_angstrom": {"O201": 1.791, "O221": 1.806, "O265": 1.812, "O172": 1.824}, "bond_angles_degrees": [98.1, 101.1, 104.6, 105.6, 121.1, 122.8], "iao_charge": 1.33, "iao_charge_in_the_clean_stack": 1.32}, {"atom": "O263", "bonds_angstrom": {"Al252": 1.743, "Al248": 1.749}, "bond_angles_degrees": [150.3], "iao_charge": -0.93, "iao_charge_in_the_clean_stack": -0.89}], "new_bonds_angstrom": {"Al188–F286": 1.95, "Al223–F286": 1.87}, "broken_bonds_angstrom": {"Al173–O263": 2.68}, "largest_move_of_a_host_atom_angstrom": {"within 5 Å": 0.33, "beyond": 0.18}, "hirshfeld_spins": {"N1": 0.77}, "hyperfine_couplings_MHz": [{"atom": "N1", "isotope": "N-14", "isotropic": 34.2, "principal_values": [-5.9, -5.8, 114.2]}, {"atom": "Ga16", "isotope": "Ga-69", "isotropic": -102.9, "principal_values": [-104.5, -103.8, -100.5]}, {"atom": "Ga28", "isotope": "Ga-69", "isotropic": -98.7, "principal_values": [-100.2, -99.4, -96.4]}, {"atom": "F286", "isotope": "F-19", "isotropic": 37.1, "principal_values": [17.0, 17.0, 77.2]}], "localised_orbitals": [{"eV": 2.35, "spin": "down", "filling": 0.0, "share_on_the_near_atoms": 0.92, "largest_shares": {"N1": 0.69}}], "included_correction_for_periodic_images_eV": 0.09, "near_atoms_angstrom": {"N1": [-0.02, -0.01, 0.85], "F286": [1.46, 0.42, -1.52], "Ga17": [1.83, 0.5, 1.09], "Ga28": [-1.36, 1.34, 1.21], "Ga16": [-0.43, -1.87, 1.21], "O210": [-2.15, -0.67, -1.85], "N2": [3.08, -0.8, 0.39], "N3": [2.2, 2.29, 0.45], "N10": [-3.07, 0.77, 0.55], "N5": [0.88, -3.1, 0.44], "N15": [-2.24, -2.28, 0.69], "N13": [-0.87, 3.1, 0.56], "O190": [0.51, 2.6, -2.05], "O254": [1.65, -1.88, -2.27], "Al223": [2.19, 2.14, -1.5], "Al188": [2.99, -0.78, -1.62], "N32": [1.77, 0.51, 3.1], "N43": [-1.33, 1.29, 3.17], "N31": [-0.44, -1.81, 3.16], "Ga46": [0.01, 0.0, 3.76], "Al248": [1.5, -1.41, -4.15], "O172": [2.18, 2.27, -3.85], "O221": [3.33, -0.7, -3.69], "O263": [1.39, -0.1, -5.31], "Al173": [3.5, 1.04, -4.13], "O265": [4.96, 1.99, -3.63], "Al252": [0.59, 0.66, -6.67], "O201": [3.79, 1.03, -5.89]}}, {"charge": "−2", "net_spin_moment_mu_B": 0, "atoms": [{"atom": "F286", "bonds_angstrom": {"Al223": 1.855, "Al188": 1.916}, "bond_angles_degrees": [107.0], "iao_charge": -0.52}, {"atom": "N1", "bonds_angstrom": {"Ga16": 1.851, "Ga28": 1.854, "Ga17": 1.858}, "bond_angles_degrees": [113.3, 114.3, 116.9], "iao_charge": -0.92, "iao_charge_in_the_clean_stack": -0.82}, {"atom": "Al173", "bonds_angstrom": {"O265": 1.798, "O201": 1.807, "O221": 1.808, "O172": 1.829, "O243": 2.28}, "iao_charge": 1.32, "iao_charge_in_the_clean_stack": 1.32}, {"atom": "O263", "bonds_angstrom": {"Al252": 1.736, "Al248": 1.747}, "bond_angles_degrees": [152.2], "iao_charge": -0.94, "iao_charge_in_the_clean_stack": -0.89}], "new_bonds_angstrom": {"Al188–F286": 1.92, "Al223–F286": 1.85}, "broken_bonds_angstrom": {"Al173–O263": 2.76}, "largest_move_of_a_host_atom_angstrom": {"within 5 Å": 0.36, "beyond": 0.18}, "localised_orbitals": [{"eV": 1.14, "spin": "both", "filling": 1.0, "share_on_the_near_atoms": 0.85, "largest_shares": {"N1": 0.64}}], "included_correction_for_periodic_images_eV": 0.41}], "higher_forms_with_the_passivant": {"charge 0": {"r²SCAN": [{"eV_higher": 1.69, "net_spin_moment_mu_B": 0, "new_bonds_angstrom": {"N1–F286": 1.53, "Ga28–F286": 1.96}, "broken_bonds_angstrom": {"N1–Ga28": 3.0}}]}, "charge −1": {"HSE06": [{"eV_higher": 0.05, "net_spin_moment_mu_B": 1, "new_bonds_angstrom": {"Al220–F286": 1.9, "Al259–F286": 1.88}, "broken_bonds_angstrom": {"Al220–O282": 2.47}}], "r²SCAN": [{"eV_higher": 0.08, "net_spin_moment_mu_B": 1, "new_bonds_angstrom": {"Al220–F286": 1.91, "Al259–F286": 1.88}, "broken_bonds_angstrom": {"Al220–O282": 2.44}}]}, "charge −2": {"r²SCAN": [{"eV_higher": 0.27, "net_spin_moment_mu_B": 0, "new_bonds_angstrom": {"O155–Al213": 2.23, "Al178–O217": 2.25, "Al220–F286": 1.86, "Al259–F286": 1.85}}]}}, "charges_tried_and_not_held_with_the_passivant": {"r²SCAN": {"+4": "a hole lay in the stack's own filled states, wholly or in part", "+3": "a hole lay in the stack's own filled states, wholly or in part", "+2": "a hole lay in the stack's own filled states, wholly or in part", "+1": "a hole lay in the stack's own filled states, wholly or in part"}}, "run_times": ["r²SCAN relaxation in our DFT code, 24 runs (284 to 286 atoms): 74 to 878 s each on 16 vCPUs (AMD EPYC, Intel Xeon, Intel Xeon 6975P-C).", "search of the defect's forms with the learned potential PET-MAD, 5 runs (284 to 286 atoms): 179 to 441 s each on 16 vCPUs (AMD EPYC, Intel Xeon).", "r²SCAN single point with a search for lower states in our DFT code, 4 runs (285 to 286 atoms): 141 to 324 s each on 16 vCPUs (AMD EPYC, Intel Xeon).", "r²SCAN rough single points on the proposed forms in our DFT code, 9 runs (284 to 286 atoms): 47 to 321 s each on 16 vCPUs (AMD EPYC, AMD EPYC 9755, Intel Xeon, Intel Xeon 6975P-C, Intel Xeon Platinum 8375C).", "r²SCAN single point with a search for lower states in our DFT code, 2 runs (284 atoms): 13 to 14 s each on one H200.", "HSE06 relaxation in our DFT code (285 atoms): 342 s on 16 vCPUs (AMD EPYC).", "HSE06 single point with a search for lower states in our DFT code (285 atoms): 611 s on 32 vCPUs (AMD EPYC).", "HSE06 relaxation in our DFT code, 3 runs (284 atoms): 20 to 39 s each on one H200.", "HSE06 single point with a search for lower states in our DFT code, 3 runs (284 atoms): 42 to 45 s each on one H200.", "HISS single point with a search for lower states in our DFT code, 2 runs (284 atoms): 64 to 68 s each on one H200.", "HISS single point with a search for lower states in our DFT code (285 atoms): 607 s on 32 vCPUs (AMD EPYC).", "TASK single point with a search for lower states in our DFT code, 3 runs (284 to 285 atoms): 132 to 240 s each on 16 vCPUs (AMD EPYC).", "r²SCAN relaxation in our DFT code, 26 runs (285 to 286 atoms): 11 to 41 s each on one H100.", "relaxations with a learned potential, and not DFT, 12 runs (285 to 286 atoms): 6 to 19 s each on one shared H100.", "r²SCAN single point with a search for lower states in our DFT code, 3 runs (285 atoms): 16 to 21 s each on one H100.", "HSE06 relaxation in our DFT code, 7 runs (285 to 286 atoms): 16 to 26 s each on one H100.", "HSE06 single point with a search for lower states in our DFT code, 6 runs (285 to 286 atoms): 39 to 49 s each on one H100.", "HISS single point with a search for lower states in our DFT code, 3 runs (285 atoms): 55 to 65 s each on one H100.", "TASK single point with a search for lower states in our DFT code, 3 runs (285 atoms): 13 to 17 s each on one H100."]}